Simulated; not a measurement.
{"formula": "Sr2CoMnO6", "space_group": "I4/mmm", "property": "electric field gradients and quadrupole couplings", "method": {"name": "r²SCAN+U (U = 2.3 eV on Co and 1.7 eV on Mn)", "program": "dft", "known_error": "In our tests on 74 crystals, none a known magnet or with a U, 83 quadrupole couplings lay typically 10% from the measured ones, but small ones can be far off, and in four salts with nearly degenerate d orbitals Fe's Mössbauer splittings were mostly 1.6 to 3 times too large."}, "notes": ["The gradients are for atoms at rest. Vzz is the tensor's principal value of largest size. A coupling is the size of eQVzz/h, for the isotope's tabulated quadrupole moment Q (Stone, IAEA, INDC(NDS)-0833, 2021). A site's number counts its element's sites in the structure's order.", "The gradients are those of the magnetic state, whose order, uneven filling of the orbitals or slight distortion can give a site a gradient or an asymmetry that the structure's symmetry forbids. Where it makes a site's atoms differ, the largest is given. An NQR line leaves out the hyperfine field of that order, which would split it.", "The remaining notes are on the crystal's structure and ground state.", "r²SCAN+U can choose the wrong magnetic order, or give one to a crystal that really has none."], "caution": "Some of these results are doubtful; see the notes after them.", "values": {"sites": {"Sr": {"Vzz_1e21_V_per_m2": -1.06, "asymmetry": 0.0, "isotope": "87Sr", "quadrupole_coupling_size_MHz": 7.81, "highest_NQR_line_MHz": 1.3}, "Co": {"Vzz_1e21_V_per_m2": 14.9, "asymmetry": 0.0, "Vzz_axis": "along c (towards a neighbouring O)", "isotope": "59Co", "quadrupole_coupling_size_MHz": 152, "highest_NQR_line_MHz": 32.5}, "Mn": {"Vzz_1e21_V_per_m2": 2.2, "asymmetry": 0.0, "isotope": "55Mn", "quadrupole_coupling_size_MHz": 17.6, "highest_NQR_line_MHz": 5.27}, "O1": {"Vzz_1e21_V_per_m2": 9.64, "asymmetry": 0.0, "isotope": "17O", "quadrupole_coupling_size_MHz": 5.97, "highest_NQR_line_MHz": 1.79}, "O2": {"Vzz_1e21_V_per_m2": 10.2, "asymmetry": 0.16, "isotope": "17O", "quadrupole_coupling_size_MHz": 6.29, "highest_NQR_line_MHz": 1.88}}}, "structure": {"cell": {"a": 5.494, "c": 7.549}, "sites": [["Sr", "4d", 0, 0.5, 0.25], ["Co", "2a", 0, 0, 0], ["Mn", "2b", 0, 0, 0.5], ["O", "4e", 0, 0, 0.2468], ["O", "8h", 0.2561, 0.2561, 0]], "relaxed_in": "r²SCAN+U (U = 2.3 eV on Co and 1.7 eV on Mn)", "starting_structure": "a calculated one from the Alexandria database"}, "ground_state": {"method": "r²SCAN+U", "program": "dft", "energy_above_hull_meV_per_atom": 63, "magnetic_order": "ferromagnetic"}, "notes_on_the_results": {"notes": ["By Löwdin's projections, Co's d orbitals hold 6.89 electrons, and dxy + dx²−y² − (dxz + dyz)/2 − dz² is +0.65, with z along the axis of Vzz. These counts move charge from anions to cations, so they compare only between sites with like neighbours, and to about 0.03 electron. A positive imbalance makes Vzz more positive, but uneven p orbitals, which aren't counted, often outweigh it.", "At Sr, Mn, O1 and O2, a coarser mesh of k-points may change the gradient by up to a quarter, or by 0.04 × 10²¹ V/m² where it is small.", "The remaining notes are on the crystal's structure and ground state.", "The electrons with a U may settle in several states, and this is the lowest that a search found in this cell.", "The crystal comes out as a metal with its U, which suits insulators: a U favours moments, and an order of charges or orbitals that would open a gap can be missed."]}, "run_times": {"this_property": ["r²SCAN+U single point with electric field gradients, 2 runs (10 atoms, spin-polarised): 17 s (1,536 k-points) and 52 s (15×15×15 k-mesh) on 16 vCPUs (AMD EPYC).", "r²SCAN+U single point (10 atoms, 10×10×10 k-mesh, spin-polarised): 21 s on 16 vCPUs (AMD EPYC).", "Together these used 24 vCPU-minutes."]}}